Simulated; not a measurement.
{"material": "perovskite SrZrO₃ with 1 La for Sr and 1 K for Sr in 8 formula units, in the lowest arrangement found, stress-free", "wanted": "its permittivity, soft modes and gap, as a capacitor's dielectric", "series": ["perovskite SrMO₃ with 1 La for Sr and 1 K for Sr in 8 formula units, in the lowest arrangement found, stress-free: M changes", "perovskite SrZrO₃ with 1 La for Sr in 8 formula units, made neutral, in the lowest arrangement found, stress-free: what makes it neutral changes", "perovskite AZrO₃ with 1 La for A and 1 K for A in 8 formula units, in the lowest arrangement found, stress-free: A changes", "perovskite SrZrO₃ with 1 La for Sr and 1 M for Sr in 8 formula units, in the lowest arrangement found, stress-free: M changes", "perovskite SrZrO₃ with 1 M for Sr and 1 K for Sr in 8 formula units, in the lowest arrangement found, stress-free: M changes"], "method": "Plane-wave PAW DFT in VASP 6.6.1 (a patched build, r10), at 0 K and without spin, in a neutral periodic cell, Sr₆LaKZr₈O₂₄. It has a cutoff of 600 eV, mostly the GW potentials, a correction for Pulay stress, and 8 k-points, moved a quarter of a step off Γ. The learned potential PET-MAD relaxed all 3 distinct arrangements of the added and missing atoms. It then searched for distortions from 40 shaken starts, and PBEsol relaxed its lowest 3 minima and went on from the lowest. Each functional relaxed the atoms and the lattice itself, and went on downhill wherever a vibration at Γ was unstable, alone or with a strain, whose stiffness was taken from the learned potential. So only distortions with this cell's period were tried. Force constants are by central differences: along all 117 directions in PBEsol, and along the soft and polar ones (20 in r²SCAN+rVV10 and 20 in the LDA) in the others, with PBEsol's between the rest. Optical permittivities and Born charges are by perturbation theory, which VASP doesn't have for meta-GGAs. So each permittivity that is labelled r²SCAN+rVV10 has that functional's structure and forces, but PBEsol's optical part and Born charges on that structure. For fields of 1 MV/cm, the atoms are relaxed at fixed strain under the field's forces on their zero-field Born charges, with the symmetry that the field leaves. Gaps are on a finer mesh through Γ. A hybrid's is for the r²SCAN+rVV10 structure, as PBEsol's gap there plus the hybrid's change from it on a coarse mesh. The dielectric-dependent hybrid is PBE0 with its share of exact exchange set to 1 over PBEsol's mean optical permittivity there.", "definitions": "Permittivities are relative and at fixed strain, for one domain with classical ions at 0 K, and have no part from moving walls, hopping defects or carriers. a, b and c are the conventional axes of the ideal perovskite structure, as this cell deforms them. Where it shears them, values along a, b and c are along the three perpendicular directions that lie nearest to them. A mean is a third of the trace. A numerical range is for every force constant being 0.1 eV/Å² stiffer or softer, and a permittivity is given as over a value where a direction that carries a dipole is too flat to resolve. The permittivity between two fields is the change in electric displacement over the change in field, each applied to the relaxed cell. An axis's soft mode is the lowest transverse vibration that gives at least a tenth of the ions' permittivity along it, or else the one that gives most. Where several give about a tenth, a slight change in the forces can change which that is. A negative frequency is an imaginary one. A polar distortion is one that allows a polarisation which the ions on their ideal sites wouldn't, and may be only a dopant's off-centring. Shifts are from the nearest ideal sites, less the anions' mean shift. Their polarisation has no part from the electrons, and includes that of the atoms that move around a dopant or vacancy, which isn't ferroelectricity. Space groups hold within 0.012 Å, and coordinations are Hoppe's effective ones. A cell's framework is the bonds of the cations on Zr's sites, up to 1.3 times each one's mean length. The cell counts as its phase while it keeps most of the ideal framework's bonds, gains few others, and keeps roughly its shape, so it may be tilted, distorted, or rebuilt around a dopant.", "known_errors": ["Against measurements, where the first method is judged by marks that were set beforehand. In these checks alone, a cell with any polar distortion counts as having a 1/ε of 0, since none of the measured crystals is ferroelectric.", "1/ε of zirconates, hafnates, scandates and like perovskites at room temperature, in r²SCAN+rVV10, PBEsol and the LDA: 22 values are off by a mean 10%, 13% and 11%, or with signs −2.5%, −8% and −2.3% (mark 20%). That passes.", "1/ε between undoped oxides or their axes, in r²SCAN+rVV10, PBEsol and the LDA: 20 changes are off by 23%, 24% and 26% of their mean size (mark 50%); the sign is right in 20, 20 and 20 of 20 (mark 80%). That passes. Scored again afterwards, with each polar cell's own permittivity: 20 changes are off by 24%, 26% and 26% of their mean size; the sign is right in 20, 19 and 20 of 20.", "1/ε with doping or alloying, in rutile, perovskites and MgO, where Al in rutile has only a sign, in r²SCAN+rVV10, PBEsol and the LDA: 7 changes are off by 132%, 122% and 136% of their mean size (mark 50%); the sign is right in 8, 5 and 7 of 10 (mark 80%). That misses. Scored again afterwards, with each polar cell's own permittivity: 7 changes are off by 62%, 72% and 63% of their mean size; the sign is right in 8, 6 and 7 of 10.", "The permittivity in a field has no check against measurements for such oxides.", "Undoped oxides' soft modes at room temperature, in r²SCAN+rVV10, PBEsol and the LDA: 11 values are off by a mean 17%, 27% and 15%, or with signs −14%, −27% and −9% (mark 15%). That misses.", "Undoped oxides' lattice constants at room temperature, in r²SCAN+rVV10, PBEsol and the LDA: 12 values are off by a mean 0.2%, 0.3% and 1.2%, or with signs −0.2%, −0.3% and −1.2% (mark 0.5%). That passes.", "Undoped oxides' optical permittivity, which for the first method is PBEsol's on its structure, in r²SCAN+rVV10, PBEsol and the LDA: 7 values are off by a mean 15%, 16% and 15%, or with signs 15%, 16% and 15% (mark 10%). That misses.", "Undoped oxides' gaps, mostly optical ones, in HSE06, the dielectric-dependent hybrid, r²SCAN+rVV10, PBEsol and the LDA: 18 values are off by a mean 8%, 6%, 29%, 42% and 40%, or with signs −2.6%, 3.0%, −29%, −42% and −40% (mark 10%); 11 changes are off by 38%, 20%, 38%, 48% and 43% of their mean size (mark 50%); the sign is right in 10, 11, 10, 9 and 10 of 11 (mark 80%). That passes.", "A ferroelectric cell's permittivity is that of one frozen domain. So a dopant or strain that makes it more polar can lower it here, and yet raise it at room temperature, by bringing the Curie point nearer. No such permittivity has a check against measurements.", "A finer k-mesh moved a soft mode's force constant by up to 0.1 eV/Å² in rutile, anatase and SrTiO₃, which is about 3% of a permittivity of 100, and 30% of one of 1,000. Equivalent axes can differ by as much. Four cases were repeated whole on finer meshes, which moved their gaps by under 1%.", "In the first 63 repeats in Quantum ESPRESSO, with other potentials, PBEsol's 1/ε differed by a median 3%. Soft crystals differed more: KTaO₃'s permittivity was about 330 here and 2,500 there, and BaO's 109 and 75.", "A doped cell is one arrangement, and not an average over them. So the arrangement, and the cell's shape, can decide the sign of a change, and of a trend with the share.", "The learned potential slightly favours polar forms. Of the first 135 cells that were searched again from another seed, two ended lower, by 1 and 4 meV per formula unit. "], "doubts": ["Some of these results are doubtful; see the notes after them."], "static_permittivity_along_a_b_c": {"r²SCAN+rVV10": [31.3, 35.2, 34.1], "PBEsol": [33.4, 38.3, 37.1]}, "mean_static_permittivity": {"r²SCAN+rVV10": 33.5, "PBEsol": 36.3}, "principal_static_permittivities": {"r²SCAN+rVV10": [30.5, 34.1, 36.0], "PBEsol": [32.8, 37.1, 38.8]}, "optical_permittivity_along_a_b_c": {"PBEsol on the r²SCAN+rVV10 structure": [4.72, 4.7, 4.69], "PBEsol": [4.72, 4.7, 4.69]}, "along b (the most polarisable axis in PBEsol)": {"static_permittivity's_numerical_range": {"r²SCAN+rVV10": [34.1, 36.5], "PBEsol": [36.9, 40.0]}, "permittivity_between_fields_of_±1_MV_per_cm": {"r²SCAN+rVV10": 35.1, "PBEsol": 38.2}, "polarisation_gained_in_each_field_uC_per_cm2": {"r²SCAN+rVV10": [3.02, 3.01], "PBEsol": [3.3, 3.29]}, "energy_stored_in_each_field_J_per_cm3": {"r²SCAN+rVV10": [1.5, 1.5], "PBEsol": [1.65, 1.64]}}, "soft_mode_along_a_b_c_per_cm": {"r²SCAN+rVV10": [217, 220, 118], "PBEsol": [152, 213, 113]}, "its_share_of_the_ions'_permittivity": {"r²SCAN+rVV10": [0.19, 0.17, 0.17], "PBEsol": [0.11, 0.19]}, "the_cell's_lowest_and_highest_optical_vibration_per_cm": {"PBEsol": [65, 778]}, "gap_eV": {"r²SCAN+rVV10": 4.31, "PBEsol": 3.77, "HSE06": 5.38, "dielectric-dependent hybrid": 5.79}, "dielectric-dependent_hybrid's_share_of_exact_exchange": 0.213, "space_group": {"r²SCAN+rVV10": "Pm, with a polar distortion", "PBEsol": "Pm, with a polar distortion", "LDA": "Pm, with a polar distortion"}, "a_b_c_A": {"r²SCAN+rVV10": [4.109, 4.098, 4.098], "PBEsol": [4.099, 4.088, 4.087]}, "angles_deg": {"r²SCAN+rVV10": [90.0, 90.0, 90.4], "PBEsol": [90.0, 90.0, 90.5]}, "volume_per_formula_unit_A3": {"r²SCAN+rVV10": 69.01, "PBEsol": 68.47}, "mean_polar_shift_of_Zr_along_a_b_c_A": {"r²SCAN+rVV10": [-0.018, 0.009, 0.0], "PBEsol": [-0.021, 0.011, 0.0]}, "polarisation_of_the_ions'_shifts_by_formal_charges_uC_per_cm2": {"r²SCAN+rVV10": 4.4, "PBEsol": 5.1}, "mean_angle_at_the_anions_that_join_octahedra_deg": {"r²SCAN+rVV10": 156.1, "PBEsol": 155.5}, "what_explains_them_in_r²SCAN+rVV10": {"by_element": {"Sr": {"mean_bond_A": 2.677, "shortest_bond_A": 2.498, "coordination": 7.9, "mean_PBEsol_born_charge_along_a_b_c_e": [2.58, 2.46, 2.46]}, "La": {"mean_bond_A": 2.571, "shortest_bond_A": 2.433, "coordination": 7.7, "largest_shift_A": 0.24, "mean_PBEsol_born_charge_along_a_b_c_e": [3.83, 4.25, 3.98]}, "K": {"mean_bond_A": 2.859, "shortest_bond_A": 2.65, "coordination": 9.1, "largest_shift_A": 0.08, "mean_PBEsol_born_charge_along_a_b_c_e": [1.13, 1.24, 1.17]}, "Zr": {"mean_bond_A": 2.097, "shortest_bond_A": 2.059, "coordination": 6.0, "largest_shift_A": 0.05, "mean_PBEsol_born_charge_along_a_b_c_e": [5.91, 5.9, 5.92]}, "O": {"largest_shift_A": 0.54, "mean_PBEsol_born_charge_along_a_b_c_e": [-2.82, -2.81, -2.81]}}, "framework's_bonds": {"ideal": 48, "lost": 0, "new": 0}, "valence_edge": {"over_the_mean_potential_at_the_oxygen_cores_eV": 121.52, "elements'_shares": {"O": 0.96}}, "conduction_edge": {"over_the_mean_potential_at_the_oxygen_cores_eV": 125.83, "elements'_shares": {"Zr": 0.83, "O": 0.07, "Sr": 0.07}}}, "changes": {"from": "perovskite SrZrO₃, stress-free", "1000 over the mean static permittivity": {"r²SCAN+rVV10": 0.7, "PBEsol": 0.8, "methods_agree_on_the_sign": "too close to tell"}, "the permittivity between fields of ±1 MV/cm along the most polarisable axis": {"r²SCAN+rVV10": -0.8, "PBEsol": -1.2, "methods_agree_on_the_sign": "too close to tell"}, "the gap, in eV": {"r²SCAN+rVV10": 0.01, "PBEsol": 0.01, "HSE06": 0.03, "dielectric-dependent hybrid": 0.02, "methods_agree_on_the_sign": "too close to tell"}}, "r²SCAN+rVV10_structure": {"cell_A": [[8.219, -0.029, 0.0], [-0.029, 8.196, 0.0], [0.0, 0.0, 8.196]], "fractional_positions": {"Sr": "0.0155 0.9952 0.0000; 0.0127 0.4803 0.0000; 0.9874 0.5175 0.5000; 0.5101 0.9804 0.0000; 0.4892 0.0122 0.5000; 0.4795 0.5159 0.5000", "La": "0.9766 0.0155 0.5000", "K": "0.5086 0.4927 0.0000", "Zr": "0.2512 0.2496 0.2493; 0.2512 0.2496 0.7507; 0.2490 0.7512 0.2488; 0.2490 0.7512 0.7512; 0.7470 0.2532 0.2487; 0.7470 0.2532 0.7513; 0.7487 0.7480 0.2490; 0.7487 0.7480 0.7510", "O": "0.2603 0.2846 0.0000; 0.9999 0.2080 0.2242; 0.2861 0.0001 0.2094; 0.2143 0.1942 0.5000; 0.9999 0.2080 0.7758; 0.2861 0.0001 0.7906; 0.1963 0.7245 0.0000; 0.9998 0.7950 0.2948; 0.2161 0.4998 0.2894; 0.2851 0.7809 0.5000; 0.9998 0.7950 0.7052; 0.2161 0.4998 0.7106; 0.7180 0.2091 0.0000; 0.5004 0.2784 0.2972; 0.7254 0.0003 0.2995; 0.8011 0.2734 0.5000; 0.5004 0.2784 0.7028; 0.7254 0.0003 0.7005; 0.7771 0.7976 0.0000; 0.5001 0.7282 0.2241; 0.7978 0.5002 0.2191; 0.7251 0.7019 0.5000; 0.5001 0.7282 0.7759; 0.7978 0.5002 0.7809"}}, "notes_on_the_results": {"doubts": ["In r²SCAN+rVV10, PBEsol and the LDA the cell is polar, so its permittivity may be a frozen ferroelectric's, and far from that at room temperature."]}, "run_times": ["a search with the learned potential PET-MAD (40 atoms): 127 s on 16 vCPUs (Intel Xeon).", "PBEsol relaxation in VASP, 4 runs (40 atoms): 236 to 443 s each on 32 vCPUs (AMD EPYC, Intel Xeon).", "PBEsol forces on displaced atoms in VASP, 8 runs (40 atoms): 1,541 to 2,308 s each on 32 vCPUs (AMD EPYC).", "r²SCAN+rVV10 relaxation in VASP (40 atoms): 1,812 s on 32 vCPUs (AMD EPYC).", "PBEsol permittivity and Born charges by perturbation theory in VASP, 2 runs (40 atoms): 2,140 to 4,038 s each on 32 vCPUs (AMD EPYC).", "r²SCAN+rVV10 forces on displaced atoms in VASP, 6 runs (40 atoms): 989 to 1,783 s each on 32 vCPUs (AMD EPYC, Intel Xeon).", "r²SCAN+rVV10 relaxation under constant forces in VASP, 2 runs (40 atoms): 1,200 to 1,219 s each on 32 vCPUs (AMD EPYC).", "r²SCAN+rVV10 levels on a fine mesh in VASP (40 atoms): 1,316 s on 32 vCPUs (AMD EPYC).", "PBEsol relaxation under constant forces in VASP, 2 runs (40 atoms): 500 to 630 s each on 32 vCPUs (AMD EPYC, Intel Xeon).", "PBEsol levels on a fine mesh in VASP, 2 runs (40 atoms): 576 to 828 s each on 32 vCPUs (AMD EPYC, Intel Xeon).", "LDA relaxation in VASP (40 atoms): 761 s on 32 vCPUs (AMD EPYC).", "LDA forces on displaced atoms in VASP, 3 runs (40 atoms): 502 to 1,264 s each on 32 vCPUs (AMD EPYC, Intel Xeon).", "LDA permittivity and Born charges by perturbation theory in VASP (40 atoms): 2,084 s on 32 vCPUs (AMD EPYC).", "LDA relaxation under constant forces in VASP, 2 runs (40 atoms): 356 to 439 s each on 32 vCPUs (AMD EPYC).", "LDA levels on a fine mesh in VASP (40 atoms): 690 s on 32 vCPUs (AMD EPYC).", "HSE06 single point in VASP (40 atoms): 1,065 s on 32 vCPUs (AMD EPYC).", "dielectric-dependent hybrid single point in VASP (40 atoms): 1,201 s on 32 vCPUs (AMD EPYC)."]}